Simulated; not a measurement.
{"formula": "La2MoO6", "space_group": "I4_1/acd", "property": "orbital make-up of the electronic states", "method": {"name": "r²SCAN, with Löwdin's projections of the states", "program": "our DFT code", "known_error": "In our tests on 61 crystals, our DFT code and VASP agreed within 0.05 eV on a centre and 1 point on a share nine times in ten, but another choice of orbitals often changes a share by 10 to 60% of itself, and typically moves a centre by 0.1 eV, or by 0.3 for an early metal's d and 0.7 for a metal's p."}, "notes": ["Our DFT code projects the states on free atoms' orbitals, made orthogonal by Löwdin's method, and our own script averages over energy, so counts and shares are approximate.", "A shell's centre is the mean energy of the middle 80% of its filled states, over all its element's atoms, and its marks are the means around their 10% and 90% points. Its count includes its share of the bonds, so a formally empty shell has one too.", "What a shell has below the lowest energy that is counted, as in the 2s bands of N, O and F, is left out, so its count can be short.", "Energies are from the valence-band top, and states are counted down to −12 eV. A shell may have gaps between its marks, so its centre is a mean and needn't be a level. Weight in a distant band can pull a mark far out, and the centre too.", "The shares of the highest filled and the lowest empty state are means over any states that are degenerate with them. Those within 0.3 eV can differ, since a flatter band nearby can outweigh that state.", "The rest of the states lies in shells that aren't named, such as most elements' outer s, or in no orbital, as between the atoms. Most metals' empty p shells aren't projected on, so their neighbours' counts and shares take in part of that weight.", "The d shell of La is wide enough to take in part of the neighbours' states, so its weight in the filled states can be too high.", "The f shell of La is empty in the free atom, so its count is mixed in from other states, and its weight in the filled states depends much on the projection.", "r²SCAN puts the empty f levels of La too low, so their share of the lowest empty states can be too high.", "The remaining notes are on the crystal's structure and ground state.", "In a wide-gap oxide of Ti, V, Nb, Ta, Mo or W, the gap in r²SCAN is typically 0 to 15% below the measured edge of absorption, by our tests."], "structure": {"origin_choice": 2, "cell": {"a": 5.799, "c": 32.122}, "sites": [["La", "16d", 0, 0.25, 0.0385], ["Mo", "8a", 0, 0.25, 0.375], ["O", "16e", 0.2441, 0, 0.25], ["O", "32g", 0.1667, 0.0816, 0.8398]], "relaxed_in": "r²SCAN", "starting_structure": "a calculated one from the Materials Project"}, "values": {"filled_shells": {"La 5d": {"electrons_per_atom": 1.1, "centre_eV": -1.95, "lower_mark_eV": -4.3, "upper_mark_eV": -0.8}, "La 4f": {"electrons_per_atom": 0.2, "centre_eV": -1.0, "lower_mark_eV": -2.6, "upper_mark_eV": -0.2}, "Mo 4d": {"electrons_per_atom": 3.4, "centre_eV": -4.53, "lower_mark_eV": -5.2, "upper_mark_eV": -3.4}, "O 2p": {"electrons_per_atom": 4.7, "centre_eV": -2.14, "lower_mark_eV": -4.6, "upper_mark_eV": -0.5}}, "shares_within_0.3_eV_of_the_valence_band_top_percent": {"O 2p": 88, "La 4f": 4, "La 5d": 3, "the rest": 4}, "shares_within_0.3_eV_of_the_conduction_band_bottom_percent": {"Mo 4d": 56, "O 2p": 31, "La 5d": 6, "La 4f": 2, "the rest": 4}, "shares_of_the_highest_filled_state_percent": {"O 2p": 89, "La 5d": 4, "La 4f": 4, "the rest": 3}, "shares_of_the_lowest_empty_state_percent": {"Mo 4d": 52, "O 2p": 27, "La 5d": 11, "La 4f": 4, "the rest": 7}}, "ground_state": {"method": "r²SCAN", "program": "our DFT code", "energy_above_hull_meV_per_atom": 0, "magnetic_order": "none"}, "run_times": {"this_property": ["Our DFT code, r²SCAN single point with density of states (36 atoms, 5×5×5 k-mesh, 10×10×10 k-mesh for the density of states): 1.8 min on 16 vCPUs (AMD EPYC)."]}}